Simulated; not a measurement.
{"formula": "La4CBiSb", "space_group": "Cmcm", "property": "Mössbauer parameters", "of": {"nucleus": "121Sb"}, "method": {"name": "r²SCAN+rVV10", "program": "dft", "known_error": "In our tests its isomer shifts missed 16 measured ones by 0.5 mm/s on average, and its quadrupole couplings missed 83 measured ones of various elements, three of them Sb's, by 10% in the median."}, "notes": ["The parameters are for atoms at rest. Velocities are for the γ ray of 37.13 keV. The coupling is eQVzz, for the ground level's tabulated quadrupole moment Q of −543 mb (Stone, IAEA, INDC(NDS)-0833, 2021).", "The hyperfine field rests on the calculated magnetic order, leaves out its orbital and dipolar parts, and isn't given as a value. At Sb in Pd₂MnSb it was 15% too large (Phys. Rev. C 13, OSTI 7362589).", "The isomer shift is against InSb, from the density at the nucleus by a straight line that is fitted to the measured shifts of 16 sites. In our tests that line put InSb itself at +0.47 mm/s, and not at zero. How well it ranks similar crystals hasn't been tested.", "Spin–orbit coupling is left out, which can move the gradients at and beside Bi and Sb. In our tests it moved some heavy elements' by next to nothing, and Bi's in Bi₂Se₃ by over half.", "The gradients are those of the magnetic state, whose order, uneven filling of the orbitals or slight distortion can give a site a gradient or an asymmetry that the structure's symmetry forbids.", "The remaining notes are on the crystal's structure and ground state.", "r²SCAN+rVV10 can give a metal moments that are too large, or that the real one lacks, and can choose the wrong order."], "values": {"sites": {"Sb": {"isomer_shift_mm_per_s": 1.4, "quadrupole_coupling_mm_per_s": 2.49, "Vzz_1e21_V_per_m2": -5.69, "asymmetry": 0.68, "Vzz_axis": "along b (towards a neighbouring La)", "contact_hyperfine_field_T": null}}}, "structure": {"cell": {"a": 7.071, "b": 17.331, "c": 7.056}, "sites": [["La", "4c", 0, 0.0803, 0.25], ["La", "4c", 0, 0.4139, 0.25], ["La", "8d", 0.25, 0.25, 0], ["C", "4c", 0, 0.2758, 0.25], ["Bi", "4c", 0, 0.6089, 0.25], ["Sb", "4c", 0, 0.8903, 0.25]], "relaxed_in": "r²SCAN+rVV10", "starting_structure": "a calculated one from the Alexandria database"}, "ground_state": {"method": "r²SCAN+rVV10", "program": "dft", "energy_above_hull_meV_per_atom": 52, "magnetic_order": "ferromagnetic"}, "notes_on_the_results": {"notes": ["At Sb the calculation gives a contact hyperfine field of −3.9 T, counted as positive along the crystal's net spin moment.", "By Löwdin's projections, Sb's valence shell holds 1.55 s and 3.89 p electrons, of which the p orbital along the axis of Vzz holds 1.31 electrons, and the two across it 1.29 each on average. These counts move charge from anions to cations, so they compare only between sites with like neighbours, and to about 0.03 electron. In our tests an imbalance of under 0.2 electron followed the gradient poorly. In a few test crystals an s electron was worth about −19 mm/s of shift, and a p electron +1."]}, "run_times": {"this_property": ["r²SCAN+rVV10 single point with electric field gradients, 2 runs (14 atoms, spin-polarised): 55 s (200 k-points) and 1.7 min (480 k-points) on 16 vCPUs (AMD EPYC).", "r²SCAN+rVV10 single point (14 atoms, 200 k-points, spin-polarised): 66 s on 16 vCPUs (AMD EPYC).", "Together these used 59 vCPU-minutes."]}}